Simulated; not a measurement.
{"formula": "Sc2Au2Sn", "space_group": "P4/mbm", "property": "Mössbauer parameters", "of": {"nucleus": "197Au"}, "method": {"name": "r²SCAN", "program": "dft", "known_error": "Those of linear gold(I) were 11 to 38% too small, and those of square-planar gold(III) up to 1.9 mm/s off, most of all where the measured one is near zero."}, "notes": ["Spin–orbit coupling is left out, which can move the gradients at and beside Au and Sn. In our tests it moved some heavy elements' by next to nothing, and Bi's in Bi₂Se₃ by over half.", "The line was fitted to shifts from −1.47 to +2.45 mm/s, so one outside that range may be further off.", "The remaining notes are on the crystal's structure and ground state.", "A real form can lie above another if it is made at high pressure or temperature. DFT can also misrank two forms, as r²SCAN puts rutile above anatase, and hcp Co above bcc."], "structure": {"cell": {"a": 7.608, "c": 3.516}, "sites": [["Sc", "4g", 0.1671, 0.6671, 0], ["Au", "4h", 0.3701, 0.8701, 0.5], ["Sn", "2b", 0, 0, 0.5]], "relaxed_in": "r²SCAN", "starting_structure": "a calculated one from the Materials Project"}, "values": {"sites": {"Au": {"isomer_shift_mm_per_s": null, "quadrupole_splitting_mm_per_s": -1.39, "Vzz_1e21_V_per_m2": -13.1, "asymmetry": 0.02, "Vzz_axis": "at right angles to c (towards a neighbouring Au)"}}}, "ground_state": {"method": "r²SCAN", "program": "dft", "energy_above_hull_meV_per_atom": 50, "magnetic_order": "none"}, "notes_on_the_results": {"notes": ["The parameters are for atoms at rest. Velocities are for the γ ray of 77.3 keV. The splitting has the sign of eQVzz, for the ground level's tabulated quadrupole moment Q of +547 mb (Stone, IAEA, INDC(NDS)-0833, 2021).", "At Au the isomer shift comes out as +5.74 mm/s.", "By Löwdin's projections in the DFT code, Au's d orbitals hold 9.58 electrons, and dxy + dx²−y² − (dxz + dyz)/2 − dz² is +0.02, with z along the axis of Vzz. These counts move charge from anions to cations, so they compare only between sites with like neighbours, and to about 0.03 electron. A positive imbalance makes Vzz more positive, but uneven p orbitals, which aren't counted, often outweigh it.", "The isomer shift is against a source in Pt, from the density at the nucleus by a straight line that is fitted to the measured shifts of 12 sites. It misses those by nearly a fifth of their range, so the shift isn't given as a value.", "The remaining notes are on the crystal's structure and ground state.", "Another structure of this formula, one from the Materials Project in space group P4_2/mnm, lies 17 meV per atom below the crystal."]}, "run_times": {"this_property": ["r²SCAN single point with electric field gradients (10 atoms, 1,944 k-points): 2.0 min on 4 vCPUs (Intel Xeon).", "r²SCAN single point with electric field gradients on a coarser k-mesh as a check (10 atoms, 900 k-points): 64 s on 4 vCPUs (Intel Xeon).", "r²SCAN single point (10 atoms, 448 k-points): 18 s on 4 vCPUs (AMD EPYC).", "Together these used 13 vCPU-minutes."]}}